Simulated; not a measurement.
{"molecule": "Ti(SH)", "what": "The cross section and rate for the ionisation of (sulfanyl)titanium by electrons, with its polarisability, in the gas", "formula": "HSTi", "ligands": {"SH": "sulfanyl"}, "about": "Each species is calculated as one molecule in vacuum, in its lowest form found. Molecules are chosen to fill series, and some have never been made.", "series": ["The ions of M(SH), in the gas", "The ions of TiX, in the gas", "The ions of Ti(SH)ₙ, in the gas"], "method": {"structure": "The lowest form found of the neutral, a quartet, from starts that the learned potential OrbMol-v2 proposed. It was relaxed in ωB97X-D3(BJ), in PySCF.", "cross_section": "The binary-encounter-Bethe (BEB) model of Kim and Rudd (Phys. Rev. A 50, 3954), a formula with no fitted constant, on the binding and kinetic energies of Hartree–Fock orbitals from PySCF 2.15.1. Those are in def2-TZVP. The level with the largest share (79%) of the orbital that ωB97X-D3(BJ)'s ion lacks is moved to ωB97M-V's vertical ionisation energy, as is any that lies above that, and the others keep Hartree–Fock's energies, which are often too deep. The rates depend strongly on those levels, so they're rougher than the peak. It's the total over all the ions that a collision gives, but leaves out excitation followed by autoionisation. Orbitals of like energies are listed together. Atoms beyond Ne have that basis uncontracted, and SBKJC core potentials, after Huo and Kim (Chem. Phys. Lett. 319, 576). Ionisation from those cores is left out.", "on_G₀W₀'s_levels": "The same sum, on ωB97X-D3(BJ)'s orbitals in that basis, with their binding energies from PySCF's G₀W₀ (density-fitted, by analytic continuation), and with no level moved. Each estimates a band of the photoelectron spectrum, without spin–orbit coupling, though beyond about 20 eV a real band often breaks up into satellites. Levels that DFT puts deeper than 40 eV only keep DFT's energies, and are marked so. A level's make-up is Löwdin's, in the free atoms' orbitals. Each spin has levels of its own, which only roughly stand for the ion's multiplets.", "dipole_and_polarisability": "ωB97M-V without its VV10 term, in PySCF, with all electrons in x2c-TZVPPall and diffuse functions. The polarisability is the electronic part alone, from the dipole in small static fields."}, "checks_against_measurements": ["On 1 measured peak cross section of a transition metal's compound, BEB on Hartree–Fock's levels is off by 0.30 Å² (2.0%), but that is too few to judge. BEB on G₀W₀'s levels is off by 9.7%.", "The rates, and the cross sections away from the peak, aren't checked.", "On 23 measured first photoelectron bands of transition metals' compounds (mostly closed shells), G₀W₀ is off by a mean of 0.25 eV (2.6%) and at most 0.7 eV, which passes the limit of 5% that was set beforehand. Their deeper levels aren't checked.", "On 16 measured polarisabilities (of hydrides, halides, three metallocenes and OsO4), ωB97M-V is off by a mean of 0.31 Å³ (3.6%), which passes the limit of 6% that was set beforehand, as do its trends. It had no case like this one, so this counts as unchecked."], "doubts": ["Some of these results are doubtful; see the notes after them."], "vertical_ionisation_energy_eV": {"ωB97M-V": 6.63, "PBE0-D3(BJ)": 6.76, "r²SCAN-D4": 6.85, "B2GP-PLYP-D3(BJ)": 6.65, "CCSD(T)": 6.71}, "Hartree–Fock_orbitals_[binding_eV,kinetic_eV,electrons]": [[6.7, 11.4, 1], [9.2, 24.5, 1], [9.4, 17.2, 1], [10.3, 20.4, 1], [10.6, 21.4, 1], [11.4, 94.3, 1], [11.8, 94.7, 1, "moved to the ionisation energy"], [13.7, 18.5, 1], [14.0, 24.3, 1], [24.6, 12.5, 2], [46.5, 64.8, 3], [51.1, 65.0, 3], [76.9, 36.6, 1], [80.8, 36.8, 1]], "BEB_cross_section_Å²": {"8 eV": 0.512, "10 eV": 1.37, "12 eV": 2.6, "15 eV": 4.31, "20 eV": 6.45, "30 eV": 8.59, "50 eV": 9.64, "70 eV": 9.48, "100 eV": 8.77, "200 eV": 6.59, "500 eV": 3.76, "1000 eV": 2.26}, "its_peak": {"eV": 54, "Å²": 9.65}, "BEB_rate_coefficient_for_Maxwellian_electrons_m³_per_s": {"kT = 2 eV": {"value": 1.6e-15, "with_the_methods'_highest_and_lowest_ionisation_energies": [1.4e-15, 1.6e-15]}, "kT = 3 eV": {"value": 7.4e-15, "with_the_methods'_highest_and_lowest_ionisation_energies": [6.9e-15, 7.4e-15]}, "kT = 5 eV": {"value": 3e-14, "with_the_methods'_highest_and_lowest_ionisation_energies": [2.8e-14, 3e-14]}, "kT = 10 eV": {"value": 1e-13, "with_the_methods'_highest_and_lowest_ionisation_energies": [9.9e-14, 1e-13]}}, "on_G₀W₀'s_levels": {"G₀W₀_levels_[binding_eV,kinetic_eV,electrons,make-up]": [[6.8, 26.0, 1, "73% Ti 4s, 21% Ti 3d"], [7.7, 81.8, 1, "72% Ti 3d, 24% S 3p"], [7.7, 95.5, 1, "92% Ti 3d"], [9.0, 18.3, 1, "92% S 3p"], [9.2, 35.0, 1, "69% S 3p, 30% Ti 3d"], [9.8, 22.8, 2, "85% S 3p"], [13.0, 19.4, 2, "57% S 3p, 25% H 1s"], [20.9, 12.7, 2, "73% S 3s"], [41.2, 64.3, 3, "100% Ti 3p", "DFT's"], [43.5, 64.6, 3, "100% Ti 3p", "DFT's"], [66.5, 36.4, 1, "99% Ti 3s", "DFT's"], [68.6, 36.6, 1, "99% Ti 3s", "DFT's"]], "BEB_cross_section_Å²": {"8 eV": 0.262, "10 eV": 1.07, "12 eV": 2.33, "15 eV": 4.06, "20 eV": 6.23, "30 eV": 8.62, "50 eV": 9.94, "70 eV": 9.9, "100 eV": 9.26, "200 eV": 7.04, "500 eV": 4.04, "1000 eV": 2.43}, "its_peak": {"eV": 58, "Å²": 10.0}, "BEB_rate_coefficient_for_Maxwellian_electrons_m³_per_s": {"kT = 2 eV": 1.3e-15, "kT = 3 eV": 6.4e-15, "kT = 5 eV": 2.7e-14, "kT = 10 eV": 1e-13}, "agreement": "Its first level, at 6.81 eV, is 3% above ωB97M-V's vertical ionisation energy. Its peak is 4% above that on Hartree–Fock's levels, and its rate at kT = 3 eV is 13% below theirs."}, "in_ωB97M-V": {"dipole_moment_D": 3.96, "mean_polarisability_Å³": "It has no value, since the dipole didn't change linearly with the field."}, "atoms_in_ωB97X-D3(BJ)_Å": "Ti 0.000 0.000 0.000; S -1.242 1.316 -1.484; H -0.195 1.942 -2.050", "notes_on_the_results": {"doubts": ["The lowest state of Ti(SH)⁺ at the neutral's structure differs from the neutral's by more than one electron's orbital, so a spectrum's first strong band may be another's."]}, "run_times": ["ωB97X-D3(BJ) relaxations of a neutral species, with its vibrations, and its single points in four functionals and with spin–orbit coupling, and its ions at that structure, its Hartree–Fock orbitals and its dipole in small fields, in PySCF (3 atoms): 428 s on 4 vCPUs (AMD EPYC).", "ωB97X-D3(BJ) single points of a neutral and its cation, with the neutral's Hartree–Fock orbitals and G0W0 levels, in PySCF (3 atoms): 37 s on 4 vCPUs (AMD EPYC)."]}